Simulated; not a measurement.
{"formula": "Sr2GeAs2", "space_group": "P2_1/c", "property": "electric field gradients and quadrupole couplings", "method": {"name": "r²SCAN+rVV10", "program": "dft", "known_error": "In our tests on 74 crystals, 83 quadrupole couplings of various elements lay typically 10% from the measured ones, and within 25% four times in five, though small ones can be far off."}, "notes": ["The gradients are for atoms at rest. Vzz is the tensor's principal value of largest size. A coupling is the size of eQVzz/h, for the isotope's tabulated quadrupole moment Q (Stone, IAEA, INDC(NDS)-0833, 2021). A site's number counts its element's sites in the structure's order."], "caution": "The crystal's structure or ground state is in some doubt; see the notes after the results.", "structure": {"cell": {"a": 8.398, "b": 9.217, "c": 7.36, "beta": 105.68}, "sites": [["Sr", "4e", 0, 0.1365, 0.2532], ["Sr", "4e", 0.4766, 0.6635, 0.1041], ["Ge", "4e", 0.3576, 0.0385, 0.9797], ["As", "4e", 0.231, 0.606, 0.6726], ["As", "4e", 0.243, 0.1093, 0.6592]], "relaxed_in": "r²SCAN+rVV10", "starting_structure": "a guess, made by putting other elements into another crystal's structure, and relaxing or resizing it with learned potentials"}, "values": {"sites": {"Sr1": {"Vzz_1e21_V_per_m2": 0.84, "asymmetry": 0.34, "isotope": "87Sr", "quadrupole_coupling_size_MHz": 6.19, "highest_NQR_line_MHz": 1.02}, "Sr2": {"Vzz_1e21_V_per_m2": 2.19, "asymmetry": 0.74, "isotope": "87Sr", "quadrupole_coupling_size_MHz": 16.1, "highest_NQR_line_MHz": 2.57}, "Ge": {"Vzz_1e21_V_per_m2": 10.6, "asymmetry": 0.63, "isotope": "73Ge", "quadrupole_coupling_size_MHz": 50.3, "highest_NQR_line_MHz": 8.1}, "As1": {"Vzz_1e21_V_per_m2": 21.5, "asymmetry": 0.31, "Vzz_axis": "towards a neighbouring Ge", "isotope": "75As", "quadrupole_coupling_size_MHz": 162, "highest_NQR_line_MHz": 82.2}, "As2": {"Vzz_1e21_V_per_m2": 18.5, "asymmetry": 0.28, "Vzz_axis": "towards a neighbouring Ge", "isotope": "75As", "quadrupole_coupling_size_MHz": 139, "highest_NQR_line_MHz": 70.3}}}, "ground_state": {"method": "r²SCAN+rVV10", "program": "dft", "energy_above_hull_meV_per_atom": 23, "magnetic_order": "none"}, "notes_on_the_results": {"notes": ["By Löwdin's projections, As1's p orbital along the axis of Vzz holds 1.04 electrons, and the two across it 1.42 each on average; As2's p orbital along the axis of Vzz holds 1.05 electrons, and the two across it 1.40 each on average. These counts move charge from anions to cations, so they compare only between sites with like neighbours, and to about 0.03 electron. In our tests such counts followed large changes of a gradient, but not always those of about 10%.", "The remaining notes are on the crystal's structure and ground state.", "At its size, the gap in r²SCAN+rVV10 is typically 20 to 40% too narrow, by our tests, and can be under half the real one."]}, "run_times": {"this_property": ["r²SCAN+rVV10 single point with electric field gradients (20 atoms, 72 k-points): 20 s on 16 vCPUs (AMD EPYC).", "r²SCAN+rVV10 single point (20 atoms, 72 k-points): 33 s on 16 vCPUs (AMD EPYC).", "Together these used 14 vCPU-minutes."]}}